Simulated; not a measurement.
{"material": "amorphous SiO₂/largely crystalline HfO₂ with an oxide layer of 50% Ce and 50% Sr", "family": "dipole layers between amorphous silica and largely crystalline hafnia", "design": {"dopant": "Sr", "codopant": "Ce", "share": 50}, "added_cations_1e14_per_cm2": {"Ce": 3.63, "Sr": 3.63}, "method": "Learned potentials made this structure. NEP89 quenched the two films, and PET-MAD relaxed them, and then, with every mass set to 25 u, melted the middle of the stack at 5000 K, held it at 3200 K for 4.5 ps, cooled it to 1400 K in 9 ps and then to 100 K, and relaxed it. r²SCAN at 500 eV (PAW, Γ point, dipole correction) then relaxed it for up to 12 steps, towards 0.12 eV/Å. Atoms tagged 0 stayed where the potentials put them, and those tagged 2 moved as one body. The undoped stacks' and crystalline oxides' values were calculated beforehand in the DFT code, with the same PAW files. A threshold shift is the vacuum step of a blank, which is the same stack with a layer of HfO₂, less this stack's.", "check_against_measurements": "This method missed its check: for six elements, differences between mean shifts were 0.32 V off, where 0.25 was allowed and predicting no change gives 0.44. That supports a large change's direction, and not its size. The other quantities are unchecked. No measured shift was compared for Ce. Measured with Sr alone, in other stacks: the most negative of five caps of unknown dose (Kirsch et al., Applied Physics Letters, 2008), whose shifts were 0.25 to 0.6 V in size (Sivasubramani et al., VLSI Symposium 2007).", "limits": "There is no silicon channel, gate metal or fixed charge, and the layer was put at the interface by hand. The potentials have no explicit long-range electrostatics. PET-MAD's energies favour large dipoles more than r²SCAN's do, so it probably exaggerates differences between layers. The slab's free faces can set its gap. The melt's height is fixed by an assumed volume for each oxide, which the added thickness mostly repeats.", "note": "This is one small glass. Its step scatters from glass to glass by 0.6 to 1.2 V, depending on the layer, so only the mean of many is a prediction. A state's shares are as the DFT code divides it among the atoms, and another division would give other shares.", "zero_of_the_shifts": "The blank only adds HfO₂ to HfO₂, which should shift nothing, yet its vacuum step lies 0.26 ± 0.05 V from that of the stack with no layer, for an unknown cause. So the zero of these shifts is unsure by about that much, and those from the blank were mostly more negative than the measured ones.", "threshold_shift_of_all_cells_V": {"mean": -0.709, "standard_error": 0.071, "cells": 123, "mean_from_the_stack_with_no_layer": -0.44}, "r2SCAN": {"vacuum_step_hafnia_less_silica_eV": -1.24, "slab_gap_eV": 1.349, "highest_filled_state_shares": {"O": 0.9, "Si": 0.01, "Hf": 0.03, "Sr": 0.0, "Ce": 0.06}, "lowest_empty_state_shares": {"O": 0.04, "Si": 0.0, "Hf": 0.0, "Sr": 0.0, "Ce": 0.96}, "threshold_shift_V": -0.601, "largest_force_left_eV_per_angstrom": 0.265, "dopants": {"Ce": {"effective_coordination_number": 4.78, "oxygen_bond_angstrom": 2.224, "share_of_its_oxygens_on_Si": 0.6, "share_of_its_oxygens_on_Hf": 0.45}, "Sr": {"effective_coordination_number": 5.41, "oxygen_bond_angstrom": 2.514, "share_of_its_oxygens_on_Si": 0.67, "share_of_its_oxygens_on_Hf": 0.44}}, "Si_O_Si_bridges": 39, "oxygens_on_one_Si": 19, "O_O_bonds": 0}, "structure_from_the_learned_potentials": {"cell_angstrom": [10.5, 10.5, 30.0], "elements": "O Si O Si O O Si Si O Si O Si O O O O Si O O O O Si Si O O O Si O O O O O Si O O O O Si O O O O Si O O Si Si Si O O O Si O O Si O O O O O O Si Si O O O O O Si Si Si Si O Hf O O Hf O O O Hf Hf O O O Hf O Hf O Hf O O Hf O O O O Hf O O O O O Hf Hf O O Hf Hf O O Hf Hf O Hf O O Hf O O O O O O O O Hf O Hf O Hf O O O O O O Hf O O O Hf Hf Hf Sr Ce O Sr O O O O Ce O O O Ce Sr O O O O Sr Ce", "tags": "00111000011111000101011110011001010101110110101111110011011000000000001111222222211212111121222212111111212122222222212111122221112212121111211111111111111111111111", "positions_angstrom": [[10.264, 2.8, 5.734], [2.263, 7.018, 7.279], [8.004, 7.985, 12.839], [8.567, 5.259, 14.844], [5.491, 10.026, 11.353], [3.798, 2.827, 8.524], [10.419, 5.594, 7.774], [8.931, 3.667, 6.243], [3.517, 6.931, 6.276], [6.31, 1.529, 17.382], [5.527, 1.846, 10.198], [4.126, 2.715, 10.144], [1.958, 9.719, 14.971], [7.762, 0.304, 10.185], [2.628, 7.058, 8.859], [5.298, 7.05, 8.1], [6.586, 6.3, 8.692], [8.267, 3.733, 15.256], [7.691, 7.498, 8.757], [8.586, 6.392, 10.902], [1.378, 5.684, 7.096], [0.51, 9.666, 15.792], [4.994, 10.284, 12.91], [8.516, 1.036, 12.578], [0.486, 0.218, 17.095], [4.754, 1.205, 6.582], [3.985, 2.627, 6.919], [9.214, 2.43, 10.248], [4.14, 8.349, 16.036], [5.816, 10.239, 8.553], [1.142, 0.468, 6.364], [8.638, 5.39, 13.191], [9.658, 3.0, 8.804], [3.953, 9.144, 13.412], [2.437, 2.69, 6.371], [1.382, 6.127, 11.11], [10.167, 6.987, 8.551], [7.731, 6.467, 12.328], [4.428, 4.115, 11.011], [2.356, 7.211, 14.365], [7.506, 3.908, 5.457], [1.839, 8.675, 10.903], [6.128, 0.335, 10.058], [3.308, 9.922, 7.675], [2.872, 2.009, 10.874], [5.055, 7.336, 6.512], [0.591, 9.5, 10.233], [9.039, 7.354, 9.665], [6.203, 5.616, 10.044], [7.529, 6.487, 15.195], [9.703, 8.653, 10.336], [5.075, 5.61, 11.179], [1.452, 8.335, 6.771], [1.031, 9.946, 8.771], [2.441, 7.092, 10.484], [0.044, 0.327, 11.076], [5.306, 8.948, 6.289], [3.963, 6.781, 11.079], [6.155, 5.928, 12.417], [5.923, 6.235, 5.647], [10.247, 4.506, 8.957], [1.723, 9.815, 7.349], [6.281, 4.722, 6.218], [6.855, 5.044, 7.707], [4.933, 3.802, 6.29], [8.547, 2.899, 7.626], [9.44, 5.187, 6.553], [0.447, 2.175, 8.219], [0.943, 2.064, 6.65], [4.836, 10.209, 7.247], [3.155, 8.549, 14.743], [8.966, 1.021, 11.042], [5.872, 5.396, 18.905], [0.49, 9.498, 18.856], [0.656, 6.442, 24.48], [0.651, 8.884, 24.541], [9.405, 2.496, 24.119], [2.401, 6.491, 22.521], [4.151, 6.441, 24.478], [2.402, 1.244, 22.537], [2.402, 7.737, 24.11], [7.754, 4.406, 19.033], [7.862, 5.871, 17.53], [9.402, 9.216, 22.728], [7.645, 7.875, 20.533], [5.904, 2.496, 24.119], [7.52, 0.101, 20.805], [6.015, 1.623, 20.463], [4.47, 5.423, 16.389], [2.392, 6.43, 20.412], [5.899, 6.495, 22.52], [2.462, 10.246, 18.938], [0.655, 5.079, 23.003], [2.402, 3.962, 22.722], [7.653, 8.884, 24.543], [0.653, 3.641, 24.538], [9.237, 0.106, 18.956], [9.402, 7.74, 24.111], [0.673, 8.308, 17.01], [9.336, 8.067, 18.737], [0.61, 0.083, 20.761], [9.313, 2.844, 18.692], [6.492, 2.733, 18.51], [9.512, 6.784, 20.424], [4.153, 10.331, 23.019], [0.559, 3.696, 16.937], [9.405, 6.492, 22.524], [0.665, 3.936, 19.079], [7.654, 10.332, 23.022], [5.904, 3.967, 22.724], [7.654, 1.199, 24.496], [2.403, 2.494, 24.119], [0.653, 10.331, 23.02], [9.406, 3.962, 22.72], [7.656, 5.078, 23.001], [0.656, 1.197, 24.496], [4.151, 8.882, 24.539], [9.329, 1.535, 20.426], [4.154, 1.196, 24.495], [0.572, 2.617, 20.677], [4.39, 10.462, 20.84], [2.11, 2.536, 18.729], [0.689, 5.322, 20.934], [5.904, 9.22, 22.732], [7.656, 3.641, 24.534], [5.903, 1.248, 22.537], [5.902, 7.738, 24.11], [1.502, 2.732, 13.795], [7.65, 9.246, 19.039], [9.882, 8.556, 15.044], [4.152, 5.078, 23.002], [2.402, 9.217, 22.728], [7.662, 5.411, 20.812], [9.404, 1.243, 22.538], [4.153, 5.426, 20.932], [7.651, 6.444, 24.474], [0.861, 7.83, 20.146], [2.337, 1.447, 20.336], [3.869, 7.833, 20.16], [7.678, 2.742, 20.712], [4.152, 3.639, 24.535], [9.135, 7.347, 16.74], [4.269, 9.49, 19.17], [5.805, 6.684, 20.386], [0.367, 6.829, 13.054], [2.047, 1.304, 12.77], [5.972, 0.311, 18.562], [4.138, 3.748, 18.214], [7.676, 8.704, 16.897], [10.149, 0.439, 14.855], [9.984, 5.863, 15.425], [2.162, 5.378, 18.717], [5.831, 6.82, 16.701], [4.285, 1.234, 13.118], [7.63, 1.247, 16.485], [6.255, 10.366, 13.943], [8.308, 9.812, 14.062], [6.17, 2.414, 14.411], [9.63, 5.369, 19.045], [5.064, 1.956, 16.504], [5.839, 8.164, 18.763], [4.198, 2.416, 20.358], [1.925, 5.825, 16.258], [9.804, 2.194, 16.405]]}, "structure_after_r2SCAN": {"cell_angstrom": [10.5, 10.5, 30.0], "elements": "O Si O Si O O Si Si O Si O Si O O O O Si O O O O Si Si O O O Si O O O O O Si O O O O Si O O O O Si O O Si Si Si O O O Si O O Si O O O O O O Si Si O O O O O Si Si Si Si O Hf O O Hf O O O Hf Hf O O O Hf O Hf O Hf O O Hf O O O O Hf O O O O O Hf Hf O O Hf Hf O O Hf Hf O Hf O O Hf O O O O O O O O Hf O Hf O Hf O O O O O O Hf O O O Hf Hf Hf Sr Ce O Sr O O O O Ce O O O Ce Sr O O O O Sr Ce", "tags": "00111000011111000101011110011001010101110110101111110011011000000000001111222222211212111121222212111111212122222222212111122221112212121111211111111111111111111111", "positions_angstrom": [[10.264, 2.8, 5.734], [2.263, 7.018, 7.279], [8.056, 7.794, 12.841], [8.8, 4.882, 14.475], [5.493, 9.8, 11.193], [3.798, 2.827, 8.524], [10.419, 5.594, 7.774], [8.931, 3.667, 6.243], [3.517, 6.931, 6.276], [6.694, 1.106, 16.755], [5.482, 1.764, 10.283], [4.094, 2.664, 10.148], [2.311, 9.438, 14.611], [7.764, 0.307, 10.23], [2.628, 7.058, 8.859], [5.298, 7.05, 8.1], [6.586, 6.3, 8.692], [8.536, 3.373, 14.927], [7.691, 7.498, 8.757], [8.59, 6.349, 10.827], [1.378, 5.684, 7.096], [0.824, 9.346, 15.334], [5.082, 9.957, 12.773], [8.544, 1.139, 12.605], [0.716, -0.088, 16.596], [4.754, 1.205, 6.582], [3.985, 2.627, 6.919], [9.22, 2.426, 10.245], [4.252, 8.042, 16.035], [5.816, 10.239, 8.553], [1.142, 0.468, 6.364], [8.75, 5.057, 12.839], [9.658, 3.0, 8.804], [4.439, 8.607, 13.375], [2.437, 2.69, 6.371], [1.465, 5.979, 10.987], [10.167, 6.987, 8.551], [7.778, 6.294, 12.282], [4.437, 4.05, 11.022], [2.585, 6.918, 14.108], [7.506, 3.908, 5.457], [1.809, 8.606, 10.919], [6.136, 0.279, 10.05], [3.308, 9.922, 7.675], [2.833, 1.979, 10.888], [5.055, 7.336, 6.512], [0.583, 9.47, 10.223], [9.034, 7.348, 9.644], [6.188, 5.581, 10.02], [7.714, 6.067, 14.784], [9.697, 8.635, 10.338], [5.087, 5.546, 11.174], [1.452, 8.335, 6.771], [1.031, 9.946, 8.771], [2.485, 7.032, 10.463], [0.036, 0.297, 11.068], [5.306, 8.948, 6.289], [4.0, 6.738, 11.066], [6.191, 5.778, 12.4], [5.923, 6.235, 5.647], [10.247, 4.506, 8.957], [1.723, 9.815, 7.349], [6.281, 4.722, 6.218], [6.855, 5.044, 7.707], [4.933, 3.802, 6.29], [8.547, 2.899, 7.626], [9.44, 5.187, 6.553], [0.447, 2.175, 8.219], [0.943, 2.064, 6.65], [4.836, 10.209, 7.247], [3.424, 8.189, 14.598], [8.974, 1.038, 11.074], [6.174, 4.955, 18.293], [0.82, 9.114, 18.355], [1.002, 6.015, 23.88], [0.996, 8.457, 23.941], [9.751, 2.069, 23.518], [2.747, 6.064, 21.921], [4.497, 6.014, 23.878], [2.748, 0.817, 21.937], [2.747, 7.31, 23.51], [8.123, 3.98, 18.446], [8.178, 5.588, 17.076], [9.748, 8.789, 22.128], [7.99, 7.455, 20.026], [6.25, 2.069, 23.519], [7.819, -0.329, 20.236], [6.341, 1.18, 19.861], [4.79, 4.932, 15.756], [2.745, 6.031, 19.818], [6.245, 6.068, 21.92], [2.767, 9.852, 18.329], [1.001, 4.652, 22.403], [2.748, 3.535, 22.122], [7.999, 8.457, 23.943], [0.999, 3.214, 23.938], [9.566, -0.308, 18.462], [9.748, 7.313, 23.511], [0.993, 7.984, 16.516], [9.643, 7.694, 18.222], [0.978, -0.339, 20.208], [9.691, 2.449, 18.146], [6.897, 2.293, 17.886], [9.848, 6.362, 19.848], [4.498, 9.904, 22.419], [0.906, 3.416, 16.47], [9.751, 6.065, 21.924], [1.031, 3.53, 18.576], [8.0, 9.905, 22.421], [6.25, 3.54, 22.124], [8.0, 0.772, 23.896], [2.749, 2.067, 23.519], [0.998, 9.904, 22.42], [9.752, 3.535, 22.12], [8.002, 4.651, 22.4], [1.002, 0.77, 23.896], [4.497, 8.455, 23.939], [9.684, 1.164, 19.854], [4.5, 0.769, 23.895], [0.946, 2.183, 20.137], [4.723, 10.001, 20.126], [2.455, 2.108, 18.158], [1.036, 4.896, 20.338], [6.25, 8.793, 22.132], [8.002, 3.214, 23.934], [6.249, 0.821, 21.937], [6.248, 7.311, 23.51], [1.39, 2.482, 13.933], [7.97, 8.868, 18.576], [10.154, 8.295, 14.622], [4.498, 4.651, 22.402], [2.748, 8.79, 22.128], [7.99, 4.979, 20.2], [9.75, 0.816, 21.938], [4.505, 5.036, 20.346], [7.997, 6.017, 23.874], [1.184, 7.408, 19.577], [2.72, 0.994, 19.744], [4.178, 7.397, 19.404], [8.003, 2.319, 20.13], [4.498, 3.212, 23.935], [9.47, 7.027, 16.28], [4.57, 9.034, 18.382], [6.144, 6.252, 19.797], [0.414, 6.736, 12.825], [1.984, 1.105, 12.718], [6.323, -0.115, 17.909], [4.487, 3.27, 17.617], [8.026, 8.418, 16.289], [10.585, 0.095, 14.271], [10.225, 5.521, 14.98], [2.549, 4.943, 18.152], [6.096, 6.331, 16.279], [4.141, 0.758, 12.999], [8.013, 0.766, 15.855], [6.417, 10.273, 13.645], [8.374, 9.619, 14.116], [6.456, 2.267, 13.78], [9.988, 4.966, 18.451], [5.458, 1.58, 15.886], [6.244, 7.733, 18.215], [4.555, 2.011, 19.777], [2.272, 5.253, 15.696], [10.298, 1.923, 15.729]]}, "run_times": ["melt and quench of 2 cells with the learned potential PET-MAD, 64 runs (164 atoms): 2,319 to 6,924 s each on 4 vCPUs (AMD EPYC, Intel Xeon).", "r²SCAN relaxation, 128 runs (164 atoms): 512 to 8,379 s each on 16 vCPUs (AMD EPYC, Intel Xeon).", "HSE06 single point, 4 runs (164 atoms): 915 to 1,430 s each on 16 vCPUs (Intel Xeon)."]}